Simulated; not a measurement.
{"series": "The ions of Mo(CO)2X, in the gas", "what_changes": "the ligand X", "about": "These values are gathered from the members' own records, and the series may have further members that aren't given here. A pair of members is compared in the methods that have both. The methods disagree on it if two put it in opposite orders, each by more than any stated margin, and it's otherwise too close to tell if one is within that margin. Signs are counted likewise. A percentage is null where the mean size is within the margin. Agreement between methods doesn't show that they're right.", "quantities": [{"quantity": "the vertical ionisation energy, in eV", "methods_and_checks": ["Single points in PySCF, in a triple-zeta basis with diffuse functions (quadruple zeta for CCSD(T)), on ωB97X-D3(BJ) structures, with a shared spin–orbit shift and, unless the value is vertical, zero-point energy. A member may never have been made. The check that follows covers only the members that are marked as within it. On 24 measured vertical ionisation energies of transition metals' compounds (d⁰ and d¹⁰ halides and oxides, metallocenes and two carbonyls), ωB97M-V is off by a mean of 0.22 eV (2.3%), which passes the limit of 5% that was set beforehand, as do its trends."], "members": [{"member": "MoCp(CO)2 (X = Cp)", "note": "It's within the check. In ωB97M-V, MoCp(CO)2⁺ at the neutral's structure is a mixture of spins (⟨S²⟩ is 0.46, against 0.00 for a pure singlet), and no energy is corrected for that.", "ωB97M-V": 7.07, "PBE0-D3(BJ)": 7.16, "r²SCAN-D4": 7.2, "B2GP-PLYP-D3(BJ)": 7.23}, {"member": "Mo(MeCp)(CO)2 (X = MeCp, methylcyclopentadienyl)", "note": "It's within the check. In ωB97M-V, Mo(MeCp)(CO)2⁺ at the neutral's structure is a mixture of spins (⟨S²⟩ is 0.49, against 0.00 for a pure singlet), and no energy is corrected for that.", "ωB97M-V": 6.98, "PBE0-D3(BJ)": 7.06, "r²SCAN-D4": 7.09, "B2GP-PLYP-D3(BJ)": 7.13}, {"member": "Mo(EtCp)(CO)2 (X = EtCp, ethylcyclopentadienyl)", "note": "It's within the check. In ωB97M-V, Mo(EtCp)(CO)2⁺ at the neutral's structure is a mixture of spins (⟨S²⟩ is 0.47, against 0.00 for a pure singlet), and no energy is corrected for that.", "ωB97M-V": 6.94, "PBE0-D3(BJ)": 7.02, "r²SCAN-D4": 7.05, "B2GP-PLYP-D3(BJ)": 7.09}, {"member": "Mo(allyl)(CO)2 (X = allyl, allyl)", "note": "The quartet of Mo(allyl)(CO)2 lies too close to its doublet to be sure of its spin.", "ωB97M-V": 7.18, "PBE0-D3(BJ)": 7.27, "r²SCAN-D4": 7.31, "B2GP-PLYP-D3(BJ)": 7.4, "CCSD(T)": 7.33}, {"member": "MoH(CO)2 (X = H)", "ωB97M-V": 7.75, "PBE0-D3(BJ)": 7.89, "r²SCAN-D4": 7.93, "B2GP-PLYP-D3(BJ)": 8.0, "CCSD(T)": 7.9}, {"member": "MoMe(CO)2 (X = Me)", "ωB97M-V": 7.39, "PBE0-D3(BJ)": 7.48, "r²SCAN-D4": 7.5, "B2GP-PLYP-D3(BJ)": 7.62, "CCSD(T)": 7.54}, {"member": "MoCl(CO)2 (X = Cl)", "note": "The methods disagree on the spin of MoCl(CO)2: the doublet is lower in B2GP-PLYP-D3(BJ), by up to 0.02 eV. The relaxed MoCl(CO)2 is taken as the quartet in every method.", "ωB97M-V": 8.42, "PBE0-D3(BJ)": 8.5, "r²SCAN-D4": 8.49, "B2GP-PLYP-D3(BJ)": 8.53, "CCSD(T)": 8.44}, {"member": "MoBr(CO)2 (X = Br)", "note": "The methods disagree on the spin of MoBr(CO)2: the doublet is lower in B2GP-PLYP-D3(BJ), by up to 0.06 eV. The relaxed MoBr(CO)2 is taken as the quartet in every method.", "ωB97M-V": 8.4, "PBE0-D3(BJ)": 8.44, "r²SCAN-D4": 8.41, "B2GP-PLYP-D3(BJ)": 8.47, "CCSD(T)": 8.39}], "agreement": {"margin": 0.05, "all methods": {"on_each_member's_sign": {"agree": 8, "disagree": 0}, "on_each_pair's_order": {"agree": 26, "disagree": 0, "too_close_to_tell": 2}}, "PBE0-D3(BJ) against ωB97M-V": {"on_each_member's_sign": {"agree": 8, "disagree": 0}, "on_each_pair's_order": {"agree": 26, "disagree": 0, "too_close_to_tell": 2}, "mean_difference": 0.0862, "mean_absolute_difference_as_percent_of_the_mean_size": 1.1, "mean_absolute_difference_in_changes_between_members_as_percent_of_their_mean_size": 4.0}, "r²SCAN-D4 against ωB97M-V": {"on_each_member's_sign": {"agree": 8, "disagree": 0}, "on_each_pair's_order": {"agree": 26, "disagree": 0, "too_close_to_tell": 2}, "mean_difference": 0.106, "mean_absolute_difference_as_percent_of_the_mean_size": 1.4, "mean_absolute_difference_in_changes_between_members_as_percent_of_their_mean_size": 7.9}, "B2GP-PLYP-D3(BJ) against ωB97M-V": {"on_each_member's_sign": {"agree": 8, "disagree": 0}, "on_each_pair's_order": {"agree": 26, "disagree": 0, "too_close_to_tell": 2}, "mean_difference": 0.167, "mean_absolute_difference_as_percent_of_the_mean_size": 2.2, "mean_absolute_difference_in_changes_between_members_as_percent_of_their_mean_size": 10.6}, "CCSD(T) against ωB97M-V": {"on_each_member's_sign": {"agree": 5, "disagree": 0}, "on_each_pair's_order": {"agree": 9, "disagree": 0, "too_close_to_tell": 1}, "mean_difference": 0.092, "mean_absolute_difference_as_percent_of_the_mean_size": 1.2, "mean_absolute_difference_in_changes_between_members_as_percent_of_their_mean_size": 12.9}}}, {"quantity": "the adiabatic ionisation energy, in eV", "methods_and_checks": ["Single points in PySCF, in a triple-zeta basis with diffuse functions (quadruple zeta for CCSD(T)), on ωB97X-D3(BJ) structures, with a shared spin–orbit shift and, unless the value is vertical, zero-point energy. A member may never have been made. Each ion has the lowest form that any start reached. Other isomers weren't searched for, and may lie lower. The check that follows covers only the members that are marked as within it. On 23 measured adiabatic ionisation energies of transition metals' compounds (small oxides, carbonyls, Cp compounds and three monofluorides), ωB97M-V is off by a mean of 0.22 eV (2.9%), which passes the limit of 5% that was set beforehand, as do its trends."], "members": [{"member": "MoCp(CO)2 (X = Cp)", "note": "It's within the check. The singlet of MoCp(CO)2⁺ lies too close to its triplet to be sure of its spin.", "ωB97M-V": 6.78, "PBE0-D3(BJ)": 6.92, "r²SCAN-D4": 7.02, "B2GP-PLYP-D3(BJ)": 7.04}, {"member": "Mo(MeCp)(CO)2 (X = MeCp, methylcyclopentadienyl)", "note": "It's within the check. The singlet of Mo(MeCp)(CO)2⁺ lies too close to its triplet to be sure of its spin.", "ωB97M-V": 6.68, "PBE0-D3(BJ)": 6.81, "r²SCAN-D4": 6.9, "B2GP-PLYP-D3(BJ)": 6.93}, {"member": "Mo(EtCp)(CO)2 (X = EtCp, ethylcyclopentadienyl)", "note": "Mo(EtCp)(CO)2⁺ has 1 new Mo–H contact at a bonding distance (2.09 Å). So this value isn't comparable with an intact ion's. The triplet of Mo(EtCp)(CO)2⁺ lies too close to its singlet to be sure of its spin.", "ωB97M-V": 6.56, "PBE0-D3(BJ)": 6.72, "r²SCAN-D4": 6.82, "B2GP-PLYP-D3(BJ)": 6.67}, {"member": "Mo(allyl)(CO)2 (X = allyl, allyl)", "note": "The quartet of Mo(allyl)(CO)2 lies too close to its doublet to be sure of its spin.", "ωB97M-V": 6.6, "PBE0-D3(BJ)": 6.71, "r²SCAN-D4": 6.82, "B2GP-PLYP-D3(BJ)": 6.71, "CCSD(T)": 6.68}, {"member": "MoH(CO)2 (X = H)", "note": "The quintet of MoH(CO)2⁺ lies too close to its triplet to be sure of its spin.", "ωB97M-V": 7.27, "PBE0-D3(BJ)": 7.51, "r²SCAN-D4": 7.65, "B2GP-PLYP-D3(BJ)": 7.63, "CCSD(T)": 7.51}, {"member": "MoMe(CO)2 (X = Me)", "ωB97M-V": 6.98, "PBE0-D3(BJ)": 7.2, "r²SCAN-D4": 7.29, "B2GP-PLYP-D3(BJ)": 7.34, "CCSD(T)": 7.25}, {"member": "MoCl(CO)2 (X = Cl)", "note": "The methods disagree on the spin of MoCl(CO)2: the doublet is lower in B2GP-PLYP-D3(BJ), by up to 0.02 eV. The relaxed MoCl(CO)2 is taken as the quartet in every method. The quintet of MoCl(CO)2⁺ lies too close to its triplet to be sure of its spin.", "ωB97M-V": 7.79, "PBE0-D3(BJ)": 7.92, "r²SCAN-D4": 7.91, "B2GP-PLYP-D3(BJ)": 7.87, "CCSD(T)": 7.92}, {"member": "MoBr(CO)2 (X = Br)", "note": "The methods disagree on the spin of MoBr(CO)2: the doublet is lower in B2GP-PLYP-D3(BJ), by up to 0.06 eV. The relaxed MoBr(CO)2 is taken as the quartet in every method. The quintet of MoBr(CO)2⁺ lies too close to its triplet to be sure of its spin.", "ωB97M-V": 7.76, "PBE0-D3(BJ)": 7.84, "r²SCAN-D4": 7.82, "B2GP-PLYP-D3(BJ)": 7.78, "CCSD(T)": 7.84}], "agreement": {"margin": 0.05, "all methods": {"on_each_member's_sign": {"agree": 8, "disagree": 0}, "on_each_pair's_order": {"agree": 26, "disagree": 0, "too_close_to_tell": 2}}, "PBE0-D3(BJ) against ωB97M-V": {"on_each_member's_sign": {"agree": 8, "disagree": 0}, "on_each_pair's_order": {"agree": 26, "disagree": 0, "too_close_to_tell": 2}, "mean_difference": 0.151, "mean_absolute_difference_as_percent_of_the_mean_size": 2.1, "mean_absolute_difference_in_changes_between_members_as_percent_of_their_mean_size": 10.8}, "r²SCAN-D4 against ωB97M-V": {"on_each_member's_sign": {"agree": 8, "disagree": 0}, "on_each_pair's_order": {"agree": 26, "disagree": 0, "too_close_to_tell": 2}, "mean_difference": 0.226, "mean_absolute_difference_as_percent_of_the_mean_size": 3.2, "mean_absolute_difference_in_changes_between_members_as_percent_of_their_mean_size": 20.3}, "B2GP-PLYP-D3(BJ) against ωB97M-V": {"on_each_member's_sign": {"agree": 8, "disagree": 0}, "on_each_pair's_order": {"agree": 26, "disagree": 0, "too_close_to_tell": 2}, "mean_difference": 0.194, "mean_absolute_difference_as_percent_of_the_mean_size": 2.7, "mean_absolute_difference_in_changes_between_members_as_percent_of_their_mean_size": 26.7}, "CCSD(T) against ωB97M-V": {"on_each_member's_sign": {"agree": 5, "disagree": 0}, "on_each_pair's_order": {"agree": 9, "disagree": 0, "too_close_to_tell": 1}, "mean_difference": 0.16, "mean_absolute_difference_as_percent_of_the_mean_size": 2.2, "mean_absolute_difference_in_changes_between_members_as_percent_of_their_mean_size": 17.1}}}, {"quantity": "the adiabatic electron affinity, in eV", "methods_and_checks": ["Single points in PySCF, in a triple-zeta basis with diffuse functions (quadruple zeta for CCSD(T)), on ωB97X-D3(BJ) structures, with a shared spin–orbit shift and, unless the value is vertical, zero-point energy. A member may never have been made. Each ion has the lowest form that any start reached. Other isomers weren't searched for, and may lie lower. The check that follows covers only the members that are marked as within it. On 36 measured adiabatic electron affinities of transition metals' compounds (mostly oxides and carbonyls, with only two halides), ωB97M-V is off by a mean of 0.20 eV (9.8%), which passes the limit of 12% that was set beforehand, as do its trends."], "members": [{"member": "MoCp(CO)2 (X = Cp)", "note": "It's within the check. ", "ωB97M-V": 1.45, "PBE0-D3(BJ)": 1.58, "r²SCAN-D4": 1.64, "B2GP-PLYP-D3(BJ)": 1.86}, {"member": "Mo(MeCp)(CO)2 (X = MeCp, methylcyclopentadienyl)", "note": "It's within the check. ", "ωB97M-V": 1.43, "PBE0-D3(BJ)": 1.56, "r²SCAN-D4": 1.62, "B2GP-PLYP-D3(BJ)": 1.85}, {"member": "Mo(EtCp)(CO)2 (X = EtCp, ethylcyclopentadienyl)", "note": "It's within the check. ", "ωB97M-V": 1.45, "PBE0-D3(BJ)": 1.57, "r²SCAN-D4": 1.63, "B2GP-PLYP-D3(BJ)": 1.86}, {"member": "Mo(allyl)(CO)2 (X = allyl, allyl)", "note": "The quartet of Mo(allyl)(CO)2 lies too close to its doublet to be sure of its spin.", "ωB97M-V": 1.66, "PBE0-D3(BJ)": 1.79, "r²SCAN-D4": 1.86, "B2GP-PLYP-D3(BJ)": 2.05, "CCSD(T)": 1.96}, {"member": "MoH(CO)2 (X = H)", "note": "The methods disagree on the spin of MoH(CO)2⁻: the singlet is lower in B2GP-PLYP-D3(BJ), by up to 0.16 eV. The relaxed MoH(CO)2⁻ is taken as the triplet in every method.", "ωB97M-V": 1.52, "PBE0-D3(BJ)": 1.62, "r²SCAN-D4": 1.63, "B2GP-PLYP-D3(BJ)": 1.66, "CCSD(T)": 1.71}, {"member": "MoMe(CO)2 (X = Me)", "note": "The methods disagree on the spin of MoMe(CO)2⁻: the singlet is lower in r²SCAN-D4 and B2GP-PLYP-D3(BJ), by up to 0.19 eV. The relaxed MoMe(CO)2⁻ is taken as the triplet in every method.", "ωB97M-V": 1.53, "PBE0-D3(BJ)": 1.57, "r²SCAN-D4": 1.55, "B2GP-PLYP-D3(BJ)": 1.62, "CCSD(T)": 1.71}, {"member": "MoCl(CO)2 (X = Cl)", "note": "The methods disagree on the spin of MoCl(CO)2: the doublet is lower in B2GP-PLYP-D3(BJ), by up to 0.02 eV. The relaxed MoCl(CO)2 is taken as the quartet in every method.", "ωB97M-V": 2.27, "PBE0-D3(BJ)": 2.45, "r²SCAN-D4": 2.54, "B2GP-PLYP-D3(BJ)": 2.69, "CCSD(T)": 2.57}, {"member": "MoBr(CO)2 (X = Br)", "note": "The methods disagree on the spin of MoBr(CO)2: the doublet is lower in B2GP-PLYP-D3(BJ), by up to 0.06 eV. The relaxed MoBr(CO)2 is taken as the quartet in every method.", "ωB97M-V": 2.33, "PBE0-D3(BJ)": 2.5, "r²SCAN-D4": 2.59, "B2GP-PLYP-D3(BJ)": 2.74, "CCSD(T)": 2.62}], "agreement": {"margin": 0.05, "all methods": {"on_each_member's_sign": {"agree": 8, "disagree": 0}, "on_each_pair's_order": {"agree": 17, "disagree": 6, "too_close_to_tell": 5}}, "PBE0-D3(BJ) against ωB97M-V": {"on_each_member's_sign": {"agree": 8, "disagree": 0}, "on_each_pair's_order": {"agree": 18, "disagree": 0, "too_close_to_tell": 10}, "mean_difference": 0.125, "mean_absolute_difference_as_percent_of_the_mean_size": 7.3, "mean_absolute_difference_in_changes_between_members_as_percent_of_their_mean_size": 12.3}, "r²SCAN-D4 against ωB97M-V": {"on_each_member's_sign": {"agree": 8, "disagree": 0}, "on_each_pair's_order": {"agree": 17, "disagree": 3, "too_close_to_tell": 8}, "mean_difference": 0.177, "mean_absolute_difference_as_percent_of_the_mean_size": 10.4, "mean_absolute_difference_in_changes_between_members_as_percent_of_their_mean_size": 23.2}, "B2GP-PLYP-D3(BJ) against ωB97M-V": {"on_each_member's_sign": {"agree": 8, "disagree": 0}, "on_each_pair's_order": {"agree": 17, "disagree": 6, "too_close_to_tell": 5}, "mean_difference": 0.336, "mean_absolute_difference_as_percent_of_the_mean_size": 19.7, "mean_absolute_difference_in_changes_between_members_as_percent_of_their_mean_size": 34.1}, "CCSD(T) against ωB97M-V": {"on_each_member's_sign": {"agree": 5, "disagree": 0}, "on_each_pair's_order": {"agree": 8, "disagree": 0, "too_close_to_tell": 2}, "mean_difference": 0.252, "mean_absolute_difference_as_percent_of_the_mean_size": 13.5, "mean_absolute_difference_in_changes_between_members_as_percent_of_their_mean_size": 14.8}}}, {"quantity": "the peak of the total cross section for ionisation by electrons, in Å²", "methods_and_checks": ["The binary-encounter-Bethe (BEB) model, on PySCF's Hartree–Fock orbitals with its threshold moved to DFT's ionisation energy, or on G₀W₀'s levels from ωB97X-D3(BJ). Both have core potentials beyond Ne. On 1 measured peak cross section of a transition metal's compound, BEB on Hartree–Fock's levels is off by 0.30 Å² (2.0%), but that is too few to judge."], "members": [{"member": "MoCp(CO)2 (X = Cp)", "BEB on Hartree–Fock's levels": 21.2, "BEB on G₀W₀'s levels": 24.8}, {"member": "Mo(MeCp)(CO)2 (X = MeCp, methylcyclopentadienyl)", "BEB on Hartree–Fock's levels": 23.7, "BEB on G₀W₀'s levels": 27.8}, {"member": "Mo(EtCp)(CO)2 (X = EtCp, ethylcyclopentadienyl)", "BEB on Hartree–Fock's levels": 26.5, "BEB on G₀W₀'s levels": 30.7}, {"member": "Mo(allyl)(CO)2 (X = allyl, allyl)", "note": "The quartet of Mo(allyl)(CO)2 lies too close to its doublet to be sure of its spin.", "BEB on Hartree–Fock's levels": 18.2, "BEB on G₀W₀'s levels": 21.5}, {"member": "MoH(CO)2 (X = H)", "BEB on Hartree–Fock's levels": 11.6, "BEB on G₀W₀'s levels": 13.6}, {"member": "MoMe(CO)2 (X = Me)", "BEB on Hartree–Fock's levels": 14.4, "BEB on G₀W₀'s levels": 16.6}, {"member": "MoCl(CO)2 (X = Cl)", "note": "The methods disagree on the spin of MoCl(CO)2: the doublet is lower in B2GP-PLYP-D3(BJ), by up to 0.02 eV. The relaxed MoCl(CO)2 is taken as the quartet in every method.", "BEB on Hartree–Fock's levels": 12.7, "BEB on G₀W₀'s levels": 15.1}, {"member": "MoBr(CO)2 (X = Br)", "note": "The methods disagree on the spin of MoBr(CO)2: the doublet is lower in B2GP-PLYP-D3(BJ), by up to 0.06 eV. The relaxed MoBr(CO)2 is taken as the quartet in every method.", "BEB on Hartree–Fock's levels": 13.6, "BEB on G₀W₀'s levels": 15.9}], "agreement": {"BEB on G₀W₀'s levels against BEB on Hartree–Fock's levels": {"on_each_member's_sign": {"agree": 8, "disagree": 0}, "on_each_pair's_order": {"agree": 28, "disagree": 0}, "mean_difference": 3.01, "mean_absolute_difference_as_percent_of_the_mean_size": 17.0, "mean_absolute_difference_in_changes_between_members_as_percent_of_their_mean_size": 16.0}}}, {"quantity": "the mean static electronic polarisability, in Å³", "methods_and_checks": ["ωB97M-V without its VV10 term, in PySCF, with all electrons in x2c-TZVPPall and diffuse functions. The polarisability is the electronic part alone, from the dipole in small static fields. The check that follows covers only the members that are marked as within it. On 16 measured polarisabilities (of hydrides, halides, three metallocenes and OsO4), ωB97M-V is off by a mean of 0.31 Å³ (3.6%), which passes the limit of 6% that was set beforehand, as do its trends."], "members": [{"member": "MoCp(CO)2 (X = Cp)", "ωB97M-V": 18.6}, {"member": "Mo(MeCp)(CO)2 (X = MeCp, methylcyclopentadienyl)", "ωB97M-V": 20.4}, {"member": "Mo(EtCp)(CO)2 (X = EtCp, ethylcyclopentadienyl)", "ωB97M-V": 22.1}, {"member": "Mo(allyl)(CO)2 (X = allyl, allyl)", "note": "The quartet of Mo(allyl)(CO)2 lies too close to its doublet to be sure of its spin.", "ωB97M-V": 16.8}, {"member": "MoH(CO)2 (X = H)", "ωB97M-V": 11.1}, {"member": "MoMe(CO)2 (X = Me)", "ωB97M-V": 13.6}, {"member": "MoCl(CO)2 (X = Cl)", "note": "The methods disagree on the spin of MoCl(CO)2: the doublet is lower in B2GP-PLYP-D3(BJ), by up to 0.02 eV. The relaxed MoCl(CO)2 is taken as the quartet in every method.", "ωB97M-V": 13.5}, {"member": "MoBr(CO)2 (X = Br)", "note": "The methods disagree on the spin of MoBr(CO)2: the doublet is lower in B2GP-PLYP-D3(BJ), by up to 0.06 eV. The relaxed MoBr(CO)2 is taken as the quartet in every method.", "ωB97M-V": 14.8}]}]}